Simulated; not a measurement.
{"formula": "MgNi2O4", "space_group": "I4_1/amd", "property": "orbital make-up of the electronic states", "method": {"name": "r²SCAN+U (U = 2.4 eV on Ni), with Löwdin's projections of the states", "program": "our DFT code", "known_error": "In our tests on eleven compounds of Cr to Ni, VASP's U, which acts on other orbitals than our DFT code's, gave the d states 1 to 9 points more of the valence edge, in one made the lowest empty state another band's, and moved the d states' centre up by up to 0.4 eV and the anion's p down by up to 0.6 in the five where those were compared, while another choice of orbitals often changes a share by 10 to 60% of itself."}, "notes": ["Our DFT code projects the states on free atoms' orbitals, made orthogonal by Löwdin's method, and our own script averages over energy, so counts and shares are approximate.", "A shell's centre is the mean energy of the middle 80% of its filled states, over all its element's atoms, and its marks are the means around their 10% and 90% points. Its count includes its share of the bonds, so a formally empty shell has one too.", "What a shell has below the lowest energy that is counted, as in the 2s bands of N, O and F, is left out, so its count can be short.", "Energies are from the valence-band top, and states are counted down to −12 eV. A shell may have gaps between its marks, so its centre is a mean and needn't be a level. Weight in a distant band can pull a mark far out, and the centre too.", "The U lowers the filled states of the shell that it acts on and raises the empty ones, so these figures depend on its size.", "The shares of the highest filled and the lowest empty state are means over any states that are degenerate with them. Those within 0.3 eV can differ, since a flatter band nearby can outweigh that state.", "The rest of the states lies in shells that aren't named, such as most elements' outer s, or in no orbital, as between the atoms. Most metals' empty p shells aren't projected on, so their neighbours' counts and shares take in part of that weight.", "The remaining notes are on the crystal's structure and ground state.", "In our tests on oxides, the gap in r²SCAN with a U missed measured ones by 0.5 eV on average, and was about as often too wide as too narrow.", "r²SCAN+U can choose the wrong magnetic order, or give one to a crystal that really has none."], "caution": "The crystal's structure or ground state is in some doubt; see the notes after the results.", "values": {"filled_shells": {"Ni 3d": {"electrons_per_atom": 8.0, "centre_eV": -3.79, "lower_mark_eV": -6.1, "upper_mark_eV": -1.8}, "O 2p": {"electrons_per_atom": 5.1, "centre_eV": -3.7, "lower_mark_eV": -6.2, "upper_mark_eV": -1.4}}, "shares_within_0.3_eV_of_the_valence_band_top_percent": {"O 2p": 69, "Ni 3d": 29, "the rest": 2}, "shares_within_0.3_eV_of_the_conduction_band_bottom_percent": {"O 2p": 49, "Ni 3d": 45, "the rest": 6}, "shares_of_the_highest_filled_state_percent": {"O 2p": 71, "Ni 3d": 27, "the rest": 1}, "shares_of_the_lowest_empty_state_percent": {"Ni 3d": 46, "O 2p": 45, "the rest": 9}, "other_spins_edge_below_the_valence_band_top_eV": 1.07, "other_spins_edge_above_the_conduction_band_bottom_eV": 1.49, "top_and_bottom_have_opposite_spins": false}, "structure": {"origin_choice": 2, "cell": {"a": 5.611, "c": 8.863}, "sites": [["Mg", "4a", 0, 0.75, 0.125], ["Ni", "8d", 0, 0, 0.5], ["O", "16h", 0, 0.0248, 0.2615]], "relaxed_in": "r²SCAN+U (U = 2.4 eV on Ni)", "starting_structure": "a calculated one from the Materials Project"}, "ground_state": {"method": "r²SCAN+U", "program": "our DFT code", "energy_above_hull_meV_per_atom": 37, "magnetic_order": "ferromagnetic"}, "notes_on_the_results": {"notes": ["The remaining notes are on the crystal's structure and ground state.", "Another structure of this formula, one from our own calculations in space group Imma, lies 34 meV per atom below the crystal.", "The gap depends on the magnetic order: on the k-points of the final runs in r²SCAN+U, an order with opposed spins at +3.9 meV per Ni has a gap about 0.4 eV wider than the given order's.", "The electrons with a U may settle in several states, and this is the lowest that a search found in this cell."]}, "run_times": {"this_property": ["Our DFT code, r²SCAN+U single point with density of states (14 atoms, 7×7×7 k-mesh, 13×13×13 k-mesh for the density of states, spin-polarised): 60 s on 16 vCPUs (Intel Xeon)."]}}